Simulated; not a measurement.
{"material": "amorphous SiO₂/largely crystalline HfO₂ with an oxide layer of Tb", "family": "dipole layers between amorphous silica and largely crystalline hafnia", "design": {"dopant": "Tb", "codopant": null, "share": 50}, "added_cations_1e14_per_cm2": {"Tb": 7.26}, "method": "Learned potentials made this structure. NEP89 quenched the two films, and PET-MAD relaxed them, and then, with every mass set to 25 u, melted the middle of the stack at 5000 K, held it at 3200 K for 4.5 ps, cooled it to 1400 K in 9 ps and then to 100 K, and relaxed it. r²SCAN in our DFT code at 500 eV (PAW, Γ point, dipole correction) then relaxed it for up to 12 steps, towards 0.12 eV/Å. Atoms tagged 0 stayed where the potentials put them, and those tagged 2 moved as one body. The undoped stacks' and crystalline oxides' values were calculated beforehand in our DFT code, with the same PAW files. A threshold shift is the vacuum step of a blank, which is the same stack with a layer of HfO₂, less this stack's. The learned potential is poor for open 4f shells, so it melted Y in place of Tb, and only the DFT relaxation tells the two apart. There Tb is trivalent, with its 4f electrons held in the core, so their levels are left out of the gap.", "check_against_measurements": "This method missed its check: for six elements, differences between mean shifts were 0.32 V off, where 0.25 was allowed and predicting no change gives 0.44. That supports a large change's direction, and not its size. The other quantities are unchecked. No measured shift was compared for Tb.", "limits": "There is no silicon channel, gate metal or fixed charge, and the layer was put at the interface by hand. The potentials have no explicit long-range electrostatics. PET-MAD's energies favour large dipoles more than r²SCAN's do, so it probably exaggerates differences between layers. The slab's free faces can set its gap. The melt's height is fixed by an assumed volume for each oxide, which the added thickness mostly repeats.", "note": "This is one small glass. Its step scatters from glass to glass by 0.6 to 1.2 V, depending on the layer, so only the mean of many is a prediction. A state's shares are as our DFT code divides it among the atoms, and another division would give other shares.", "caution": "Some of these results are doubtful; see the notes after them.", "zero_of_the_shifts": "The blank only adds HfO₂ to HfO₂, which should shift nothing, yet its vacuum step lies 0.26 ± 0.05 V from that of the stack with no layer, for an unknown cause. So the zero of these shifts is unsure by about that much, and those from the blank were mostly more negative than the measured ones.", "threshold_shift_of_all_cells_V": {"mean": -0.387, "standard_error": 0.08, "cells": 128, "mean_from_the_stack_with_no_layer": -0.123}, "r2SCAN": {"vacuum_step_hafnia_less_silica_eV": -1.194, "slab_gap_eV": 4.146, "highest_filled_state_shares": {"O": 0.95, "Si": 0.01, "Hf": 0.02, "Tb": 0.03}, "lowest_empty_state_shares": {"O": 0.39, "Si": 0.0, "Hf": 0.61, "Tb": 0.0}, "threshold_shift_V": 0.46, "largest_force_left_eV_per_angstrom": 0.113, "dopants": {"Tb": {"effective_coordination_number": 5.61, "oxygen_bond_angstrom": 2.295, "share_of_its_oxygens_on_Si": 0.57, "share_of_its_oxygens_on_Hf": 0.46}}, "Si_O_Si_bridges": 40, "oxygens_on_one_Si": 16, "O_O_bonds": 0}, "structure_from_the_learned_potentials": {"cell_angstrom": [10.5, 10.5, 29.0], "elements": "O O Si O O O O O O O Si O O O Si Si O O Si Si O O Si Si O O Si O Si Si O Si Si Si Si Si O Si Si O Si O Si O O O O O Si O O O O O O Si O O O O O O O Si O O Si O O O O O O Hf Hf Hf O O O Hf O O O O O Hf O O O Hf Hf Hf O O O Hf O O O O O Hf O O O O O O O Hf O O O O Hf O Hf O O Hf Hf O O O Hf O O O O O Hf O Hf Hf Hf Hf O Hf O O O Hf O Hf Tb Tb O Tb O O O O Tb Tb O O Tb O O O Tb O O Tb", "tags": "10100010110100101111011010000011100011111111101011110000100000100001011122112221211122111112122221211212212122121111121221112222222111121112222111111111111111111111", "positions_angstrom": [[8.475, 8.511, 10.023], [10.096, 2.97, 6.014], [1.05, 9.913, 11.222], [10.276, 7.886, 8.137], [8.275, 9.634, 7.493], [0.673, 5.413, 7.255], [10.041, 4.062, 10.943], [6.567, 9.819, 5.348], [3.381, 6.386, 10.975], [10.072, 10.21, 11.89], [7.968, 6.648, 6.362], [2.696, 1.989, 13.958], [10.433, 0.871, 7.558], [6.603, 4.826, 8.355], [0.997, 4.967, 16.453], [10.237, 1.318, 6.003], [10.484, 3.964, 15.651], [4.498, 9.658, 14.811], [5.62, 4.416, 15.058], [2.108, 5.469, 10.661], [8.426, 7.992, 5.507], [2.069, 0.426, 11.957], [3.218, 1.384, 12.543], [3.906, 7.888, 7.913], [4.316, 8.394, 12.214], [9.047, 0.356, 5.379], [1.273, 0.52, 8.389], [5.052, 3.951, 6.533], [8.095, 9.594, 5.881], [8.754, 8.41, 8.445], [5.492, 4.237, 10.899], [3.392, 8.003, 10.971], [3.149, 2.688, 9.682], [2.573, 0.771, 5.849], [4.541, 2.48, 6.984], [5.128, 10.182, 6.014], [3.633, 2.256, 11.184], [8.868, 0.854, 11.686], [8.261, 7.294, 11.112], [9.704, 6.687, 11.545], [6.678, 4.734, 9.972], [1.681, 6.193, 15.681], [10.192, 5.216, 12.067], [2.601, 4.18, 9.838], [8.613, 2.06, 12.767], [2.347, 10.496, 7.285], [4.77, 0.92, 12.87], [4.578, 6.407, 7.764], [9.242, 3.146, 9.91], [9.399, 1.575, 10.274], [7.404, 6.08, 10.476], [7.657, 3.401, 10.196], [7.896, 7.128, 7.932], [5.435, 1.147, 6.696], [3.135, 2.264, 6.188], [9.962, 4.317, 6.976], [7.324, 0.305, 11.63], [4.354, 2.448, 8.59], [2.32, 7.533, 7.674], [6.473, 6.124, 6.005], [8.878, 5.3, 6.252], [1.109, 0.936, 5.168], [3.938, 8.459, 9.471], [0.96, 6.769, 8.149], [9.624, 3.639, 8.423], [4.681, 8.892, 6.899], [5.628, 5.337, 7.156], [1.895, 1.829, 9.127], [3.78, 10.468, 5.09], [1.843, 8.49, 11.37], [9.348, 4.947, 13.402], [0.937, 10.032, 9.603], [5.899, 5.705, 21.9], [7.153, 2.203, 23.481], [8.789, 3.903, 18.256], [5.947, 2.169, 19.835], [8.622, 5.708, 22.086], [5.899, 2.204, 21.899], [5.861, 0.455, 23.856], [3.81, 7.445, 18.429], [5.86, 7.46, 23.855], [4.278, 7.553, 16.493], [2.377, 8.864, 18.759], [2.877, 0.881, 16.724], [0.607, 3.956, 23.848], [9.738, 7.456, 22.374], [7.943, 5.74, 18.365], [9.964, 3.995, 20.204], [4.787, 4.014, 20.232], [5.764, 9.075, 16.234], [3.745, 4.094, 18.239], [7.156, 9.202, 23.481], [9.927, 9.403, 18.157], [3.374, 2.206, 22.095], [5.902, 9.201, 21.898], [9.736, 3.956, 22.373], [0.607, 0.455, 23.848], [7.33, 8.912, 17.756], [8.623, 9.205, 22.087], [2.032, 3.666, 19.611], [9.173, 7.245, 16.258], [4.486, 7.458, 22.386], [10.383, 7.371, 19.939], [8.303, 7.454, 23.904], [3.048, 3.956, 23.908], [4.825, 7.498, 20.199], [5.86, 3.958, 23.856], [9.689, 1.257, 15.507], [8.301, 3.956, 23.9], [1.898, 9.205, 23.481], [4.466, 2.157, 18.446], [0.606, 7.456, 23.848], [6.4, 0.499, 16.179], [6.819, 8.319, 14.804], [6.388, 5.707, 19.771], [7.18, 0.627, 19.348], [0.64, 2.191, 19.817], [0.65, 5.7, 21.892], [4.815, 3.694, 16.304], [1.9, 5.704, 23.48], [7.155, 5.706, 23.481], [2.556, 5.951, 18.768], [7.288, 3.702, 19.653], [4.893, 9.349, 18.242], [9.737, 0.457, 22.375], [3.371, 9.208, 22.095], [3.047, 0.456, 23.91], [3.372, 5.707, 22.094], [0.646, 2.204, 21.893], [8.303, 0.454, 23.903], [4.488, 0.457, 22.386], [10.148, 2.233, 18.122], [8.83, 7.608, 18.099], [0.622, 9.377, 19.7], [6.326, 9.283, 19.733], [4.488, 3.958, 22.384], [0.078, 5.265, 17.869], [3.465, 0.304, 18.527], [1.903, 0.647, 19.669], [0.648, 9.201, 21.893], [8.62, 2.205, 22.087], [1.9, 2.205, 23.48], [3.046, 7.456, 23.908], [0.907, 5.467, 19.756], [6.027, 9.391, 12.978], [3.382, 7.088, 14.607], [6.01, 3.066, 14.098], [8.458, 0.629, 17.25], [9.978, 0.477, 20.344], [1.121, 6.26, 9.66], [4.752, 0.388, 20.303], [7.397, 7.579, 19.961], [8.577, 3.119, 14.75], [8.219, 6.708, 14.458], [7.566, 7.824, 12.44], [5.077, 5.681, 18.272], [6.223, 2.452, 11.955], [1.341, 5.288, 12.105], [4.684, 5.513, 14.332], [7.873, 2.829, 16.946], [1.165, 2.01, 15.792], [2.156, 3.863, 16.902], [7.131, 5.008, 15.26], [4.637, 1.48, 15.274]]}, "structure_after_r2SCAN": {"cell_angstrom": [10.5, 10.5, 29.0], "elements": "O O Si O O O O O O O Si O O O Si Si O O Si Si O O Si Si O O Si O Si Si O Si Si Si Si Si O Si Si O Si O Si O O O O O Si O O O O O O Si O O O O O O O Si O O Si O O O O O O Hf Hf Hf O O O Hf O O O O O Hf O O O Hf Hf Hf O O O Hf O O O O O Hf O O O O O O O Hf O O O O Hf O Hf O O Hf Hf O O O Hf O O O O O Hf O Hf Hf Hf Hf O Hf O O O Hf O Hf Tb Tb O Tb O O O O Tb Tb O O Tb O O O Tb O O Tb", "tags": "10100010110100101111011010000011100011111111101011110000100000100001011122112221211122111112122221211212212122121111121221112222222111121112222111111111111111111111", "positions_angstrom": [[8.562, 8.456, 10.04], [10.096, 2.97, 6.014], [1.228, 9.906, 11.228], [10.276, 7.886, 8.137], [8.275, 9.634, 7.493], [0.673, 5.413, 7.255], [10.088, 4.101, 10.905], [6.567, 9.819, 5.348], [3.518, 6.391, 10.84], [10.269, 10.207, 11.921], [7.968, 6.648, 6.362], [3.011, 2.057, 13.894], [10.433, 0.871, 7.558], [6.603, 4.826, 8.355], [1.534, 5.243, 16.306], [10.237, 1.318, 6.003], [10.822, 4.216, 15.822], [5.069, 9.764, 14.672], [6.056, 4.584, 14.882], [2.234, 5.488, 10.547], [8.426, 7.992, 5.507], [2.297, 0.393, 11.936], [3.407, 1.447, 12.454], [3.906, 7.888, 7.913], [4.432, 8.375, 12.217], [9.047, 0.356, 5.379], [1.273, 0.52, 8.389], [5.052, 3.951, 6.533], [8.095, 9.594, 5.881], [8.754, 8.41, 8.445], [5.722, 4.317, 10.976], [3.51, 8.001, 10.957], [3.129, 2.723, 9.624], [2.573, 0.771, 5.849], [4.541, 2.48, 6.984], [5.128, 10.182, 6.014], [3.591, 2.409, 11.142], [9.092, 0.851, 11.658], [8.393, 7.176, 11.059], [9.817, 6.716, 11.75], [6.846, 4.677, 9.932], [2.156, 6.414, 15.413], [10.409, 5.191, 12.038], [2.664, 4.252, 9.624], [8.793, 2.06, 12.709], [2.347, 10.496, 7.285], [4.978, 0.982, 12.657], [4.578, 6.407, 7.764], [9.345, 3.118, 9.898], [9.639, 1.574, 10.263], [7.86, 5.871, 10.303], [7.736, 3.261, 10.082], [7.896, 7.128, 7.932], [5.435, 1.147, 6.696], [3.135, 2.264, 6.188], [9.962, 4.317, 6.976], [7.568, 0.294, 11.512], [4.354, 2.448, 8.59], [2.32, 7.533, 7.674], [6.473, 6.124, 6.005], [8.878, 5.3, 6.252], [1.109, 0.936, 5.168], [4.004, 8.502, 9.454], [0.96, 6.769, 8.149], [9.624, 3.639, 8.423], [4.681, 8.892, 6.899], [5.628, 5.337, 7.156], [1.87, 1.861, 9.097], [3.78, 10.468, 5.09], [1.97, 8.462, 11.369], [9.74, 4.85, 13.434], [1.044, 10.013, 9.612], [6.783, 5.875, 21.672], [8.038, 2.373, 23.254], [9.589, 4.081, 18.01], [6.785, 2.358, 19.582], [9.506, 5.877, 21.859], [6.784, 2.374, 21.672], [6.746, 0.624, 23.628], [4.618, 7.61, 18.227], [6.744, 7.63, 23.628], [5.035, 7.7, 16.289], [3.175, 9.029, 18.563], [3.478, 1.101, 16.65], [1.491, 4.126, 23.62], [10.622, 7.626, 22.147], [8.658, 5.867, 18.067], [10.785, 4.153, 19.956], [5.623, 4.183, 20.012], [6.497, 9.264, 16.024], [4.444, 4.267, 18.026], [8.04, 9.372, 23.254], [10.718, 9.492, 17.929], [4.258, 2.376, 21.868], [6.786, 9.37, 21.67], [10.62, 4.125, 22.146], [1.492, 0.625, 23.621], [8.093, 9.069, 17.498], [9.508, 9.374, 21.86], [2.818, 3.826, 19.38], [9.766, 7.383, 15.97], [5.37, 7.628, 22.158], [11.2, 7.553, 19.842], [9.187, 7.624, 23.677], [3.932, 4.126, 23.68], [5.664, 7.673, 19.983], [6.744, 4.128, 23.629], [10.236, 1.436, 15.328], [9.185, 4.126, 23.672], [2.783, 9.374, 23.254], [5.237, 2.333, 18.258], [1.49, 7.625, 23.621], [6.961, 0.71, 16.015], [7.556, 8.686, 14.518], [7.181, 5.835, 19.526], [7.992, 0.762, 19.167], [1.44, 2.34, 19.6], [1.534, 5.87, 21.664], [5.293, 3.855, 16.134], [2.784, 5.873, 23.252], [8.039, 5.876, 23.253], [3.338, 6.146, 18.588], [8.133, 3.893, 19.497], [5.673, 9.503, 18.043], [10.621, 0.626, 22.148], [4.256, 9.378, 21.868], [3.931, 0.626, 23.683], [4.256, 5.877, 21.866], [1.53, 2.373, 21.666], [9.187, 0.624, 23.675], [5.372, 0.626, 22.159], [10.949, 2.346, 17.887], [9.602, 7.722, 17.834], [1.421, 9.518, 19.48], [7.135, 9.418, 19.515], [5.372, 4.128, 22.157], [0.776, 5.704, 17.756], [4.259, 0.474, 18.376], [2.717, 0.804, 19.523], [1.533, 9.371, 21.666], [9.504, 2.375, 21.86], [2.785, 2.375, 23.252], [3.93, 7.626, 23.681], [1.71, 5.66, 19.575], [6.312, 9.41, 12.771], [3.909, 7.335, 14.462], [6.42, 3.19, 13.987], [9.148, 0.714, 17.118], [10.79, 0.638, 20.104], [1.136, 6.295, 9.673], [5.588, 0.565, 20.084], [8.226, 7.723, 19.683], [8.937, 3.16, 14.699], [8.686, 6.805, 14.24], [7.457, 7.57, 12.266], [5.827, 5.825, 18.057], [6.494, 2.473, 11.91], [1.537, 5.22, 11.995], [5.128, 5.661, 14.141], [8.471, 2.909, 16.953], [1.672, 2.239, 15.787], [2.716, 4.162, 16.712], [7.555, 5.16, 15.136], [5.093, 1.573, 15.122]]}, "notes_on_the_results": {"known_limit": "Where our DFT code holds a lanthanide's 4f shell in the core, it uses pslibrary's PAW files with an added f projector. That projector was set by agreement with VASP, so a repeat in VASP isn't wholly independent. "}, "run_times": ["melt and quench of 2 cells with the learned potential PET-MAD, 64 runs (164 atoms): 2,140 to 5,360 s each on 4 vCPUs (AMD EPYC, Intel Xeon).", "r²SCAN relaxation in our DFT code, 128 runs (164 atoms): 125 to 1,209 s each on 16 vCPUs (AMD EPYC, Intel Xeon).", "HSE06 single point in our DFT code, 4 runs (164 atoms): 485 to 1,834 s each on 16 vCPUs (AMD EPYC, Intel Xeon)."]}